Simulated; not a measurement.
{"formula": "C2H6N3O4PS", "space_group": "Cc", "property": "orbital make-up of the electronic states", "method": {"name": "r²SCAN+rVV10, with Löwdin's projections of the states", "program": "our DFT code", "known_error": "In our tests on 61 crystals, our DFT code and VASP agreed within 0.05 eV on a centre and 1 point on a share nine times in ten, but another choice of orbitals often changes a share by 10 to 60% of itself, and typically moves a centre by 0.1 eV, or by 0.3 for an early metal's d and 0.7 for a metal's p."}, "notes": ["Our DFT code projects the states on free atoms' orbitals, made orthogonal by Löwdin's method, and our own script averages over energy, so counts and shares are approximate.", "A shell's centre is the mean energy of the middle 80% of its filled states, over all its element's atoms, and its marks are the means around their 10% and 90% points. Its count includes its share of the bonds, so a formally empty shell has one too.", "Energies are from the valence-band top, and states are counted down to −12 eV. A shell may have gaps between its marks, so its centre is a mean and needn't be a level. Weight in a distant band can pull a mark far out, and the centre too.", "The shares of the highest filled and the lowest empty state are means over any states that are degenerate with them. Those within 0.3 eV can differ, since a flatter band nearby can outweigh that state.", "The rest of the states lies in shells that aren't named, such as most elements' outer s, or in no orbital, as between the atoms.", "The remaining notes are on the crystal's structure and ground state.", "In a crystal of molecules, the gap in r²SCAN+rVV10 was typically 35 to 45% narrower than by G₀W₀ in our tests."], "caution": "Some of these results are doubtful; see the notes after them.", "values": {"filled_shells": {"C 2p": {"electrons_per_atom": 2.4, "centre_eV": -5.59, "lower_mark_eV": -10.1, "upper_mark_eV": -1.7}, "H 1s": {"electrons_per_atom": 0.5, "centre_eV": -7.71, "lower_mark_eV": -10.4, "upper_mark_eV": -4.6}, "P 3p": {"electrons_per_atom": 1.1, "centre_eV": -5.5, "lower_mark_eV": -8.2, "upper_mark_eV": -2.9}, "O 2p": {"electrons_per_atom": 5.0, "centre_eV": -3.2, "lower_mark_eV": -7.7, "upper_mark_eV": -0.8}, "N 2p": {"electrons_per_atom": 3.6, "centre_eV": -5.31, "lower_mark_eV": -10.4, "upper_mark_eV": -0.6}, "S 3p": {"electrons_per_atom": 3.8, "centre_eV": -3.5, "lower_mark_eV": -7.8, "upper_mark_eV": -1.1}}, "shares_within_0.3_eV_of_the_valence_band_top_percent": {"N 2p": 67, "S 3p": 15, "C 2p": 13, "O 2p": 5, "the rest": 1}, "shares_within_0.3_eV_of_the_conduction_band_bottom_percent": {"C 2p": 48, "N 2p": 28, "S 3p": 15, "the rest": 9}, "shares_of_the_highest_filled_state_percent": {"N 2p": 66, "S 3p": 16, "C 2p": 12, "O 2p": 5, "the rest": 1}, "shares_of_the_lowest_empty_state_percent": {"C 2p": 50, "N 2p": 27, "S 3p": 15, "the rest": 7}}, "structure": {"cell": {"a": 4.378, "b": 21.835, "c": 7.446, "beta": 95.41}, "sites": [["C", "4a", 0, 0.1304, 0], ["C", "4a", 0.0764, 0.2389, 0.0484], ["H", "4a", 0.0105, 0.1014, 0.5432], ["H", "4a", 0.0513, 0.0604, 0.8309], ["H", "4a", 0.1274, 0.2874, 0.0408], ["H", "4a", 0.3132, 0.3703, 0.7559], ["H", "4a", 0.3559, 0.4587, 0.5196], ["H", "4a", 0.4189, 0.0216, 0.2331], ["P", "4a", 0.4742, 0.0638, 0.5011], ["O", "4a", 0.1209, 0.4892, 0.1083], ["O", "4a", 0.2078, 0.3875, 0.9592], ["O", "4a", 0.225, 0.093, 0.6121], ["O", "4a", 0.2876, 0.0429, 0.3212], ["N", "4a", 0.4023, 0.3463, 0.6512], ["N", "4a", 0.4448, 0.2853, 0.6788], ["N", "4a", 0.4739, 0.4269, 0.4496], ["S", "4a", 0.163, 0.1884, 0.8803]], "relaxed_in": "r²SCAN+rVV10", "starting_structure": "a measured one from the Crystallography Open Database"}, "ground_state": {"method": "r²SCAN+rVV10", "program": "our DFT code", "energy_above_hull_meV_per_atom": 142, "magnetic_order": "none"}, "notes_on_the_results": {"notes": ["What a shell has below the lowest energy that is counted, as in the 2s bands of N, O and F, is left out, so its count can be short. That limit may run through a band here, so the marks and centres of C 2p, H 1s and N 2p may depend on it."]}, "run_times": {"this_property": ["Our DFT code, r²SCAN+rVV10 single point with density of states (34 atoms, 144 k-points, 1,352-point k-mesh for the density of states): 2.6 min on 16 vCPUs (AMD EPYC)."]}}